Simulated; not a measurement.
{"formula": "TlBi3O4Br2", "space_group": "Amm2", "property": "orbital make-up of the electronic states", "method": {"name": "r²SCAN, with Löwdin's projections of the states", "program": "our DFT code", "known_error": "In our tests on 61 crystals, our DFT code and VASP agreed within 0.05 eV on a centre and 1 point on a share nine times in ten, but another choice of orbitals often changes a share by 10 to 60% of itself, and typically moves a centre by 0.1 eV, or by 0.3 for an early metal's d and 0.7 for a metal's p."}, "notes": ["Our DFT code projects the states on free atoms' orbitals, made orthogonal by Löwdin's method, and our own script averages over energy, so counts and shares are approximate.", "A shell's centre is the mean energy of the middle 80% of its filled states, over all its element's atoms, and its marks are the means around their 10% and 90% points. Its count includes its share of the bonds, so a formally empty shell has one too.", "What a shell has below the lowest energy that is counted, as in the 2s bands of N, O and F, is left out, so its count can be short.", "Energies are from the valence-band top, and states are counted down to −12 eV, or −17 for Tl 6s and Bi 6s. A shell may have gaps between its marks, so its centre is a mean and needn't be a level. Weight in a distant band can pull a mark far out, and the centre too.", "The shares of the highest filled and the lowest empty state are means over any states that are degenerate with them. Those within 0.3 eV can differ, since a flatter band nearby can outweigh that state.", "The rest of the states lies in shells that aren't named, such as most elements' outer s, or in no orbital, as between the atoms.", "These states are calculated without spin–orbit coupling, which would split Bi 6p, Br 4p and Tl 6p.", "The remaining notes are on the crystal's structure and ground state.", "The gap in r²SCAN is typically 20 to 30% too narrow, by our tests.", "With spin–orbit coupling a gap in r²SCAN is usually too narrow, so it needn't be nearer the real one than the gap without."], "values": {"filled_shells": {"Tl 6s": {"electrons_per_atom": 1.9, "centre_eV": -2.99, "lower_mark_eV": -5.1, "upper_mark_eV": -0.2}, "Tl 6p": {"electrons_per_atom": 0.7, "centre_eV": -2.74, "lower_mark_eV": -5.2, "upper_mark_eV": -1.4}, "Bi 6s": {"electrons_per_atom": 1.7, "centre_eV": -8.96, "lower_mark_eV": -10.6, "upper_mark_eV": -1.9}, "Bi 6p": {"electrons_per_atom": 1.4, "centre_eV": -3.75, "lower_mark_eV": -5.2, "upper_mark_eV": -1.8}, "O 2p": {"electrons_per_atom": 5.0, "centre_eV": -3.0, "lower_mark_eV": -6.2, "upper_mark_eV": -1.2}, "Br 4p": {"electrons_per_atom": 5.5, "centre_eV": -1.84, "lower_mark_eV": -3.6, "upper_mark_eV": -0.9}}, "shares_within_0.3_eV_of_the_valence_band_top_percent": {"Tl 6s": 33, "O 2p": 31, "Br 4p": 30, "Bi 6s": 2, "Tl 6p": 1, "Bi 6p": 1, "the rest": 2}, "shares_within_0.3_eV_of_the_conduction_band_bottom_percent": {"Bi 6p": 70, "Tl 6p": 6, "Br 4p": 3, "O 2p": 3, "Tl 6s": 1, "Bi 6s": 1, "the rest": 15}, "shares_of_the_highest_filled_state_percent": {"Tl 6s": 33, "O 2p": 31, "Br 4p": 31, "Bi 6s": 3, "Tl 6p": 1, "the rest": 1}, "shares_of_the_lowest_empty_state_percent": {"Bi 6p": 72, "Tl 6p": 7, "Br 4p": 2, "O 2p": 1, "Tl 6s": 1, "the rest": 18}}, "structure": {"cell": {"a": 5.636, "b": 5.622, "c": 13.463}, "sites": [["Tl", "2a", 0, 0, 0], ["Bi", "2a", 0, 0, 0.2895], ["Bi", "2b", 0.5, 0, 0.4543], ["Bi", "2b", 0.5, 0, 0.7901], ["O", "8f", 0.2617, 0.2382, 0.3715], ["Br", "2a", 0, 0, 0.6555], ["Br", "2b", 0.5, 0, 0.1427]], "relaxed_in": "r²SCAN", "starting_structure": "a calculated one, made by putting other elements into a structure from the Materials Project or the Crystallography Open Database and relaxing it with the learned potential PET-OMat"}, "ground_state": {"method": "r²SCAN", "program": "our DFT code", "energy_above_hull_meV_per_atom": 9, "magnetic_order": "none"}, "run_times": {"this_property": ["Our DFT code, r²SCAN single point with density of states (10 atoms, 5×5×5 k-mesh, 1,210-point k-mesh for the density of states): 74 s on 16 vCPUs (Intel Xeon)."]}}